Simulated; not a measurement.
{"formula": "Bi2O3", "space_group": "P31c", "property": "spin–orbit splittings at the band edges", "method": {"name": "r²SCAN with spin–orbit coupling", "program": "dft", "known_error": "In our tests on 11 semiconductors with no atom heavier than tellurium, r²SCAN's split-off energies were typically 5% under the measured ones (in Carrier and Wei, arXiv:cond-mat/0403409), while its gaps are usually too narrow, and its spin splittings have had only one test against measurement (Sakano et al., arXiv:1205.3005)."}, "notes": ["The bands, and so the gap, were made self-consistent with spin–orbit coupling, with no atom moved.", "Coordinates of k are in the reciprocal axes of the conventional cell.", "The remaining notes are on the crystal's structure and ground state.", "With spin–orbit coupling a gap in r²SCAN is usually too narrow, so it needn't be nearer the real one than the gap without."], "values": {"r²SCAN_gap_without_the_coupling_eV": 2.11, "r²SCAN_gap_with_the_coupling_eV": 1.99, "valence_top_at": "near k = (0.01, 0, 0)", "conduction_bottom_at": "near k = (0.01, 0, 0)", "valence_spin_splitting_meV": 1, "valence_spin_splitting_coefficient_α_eV_Å": "under 0.05", "conduction_spin_splitting_meV": 4, "conduction_spin_splitting_coefficient_α_eV_Å": 0.21}, "measured": ["Measured on Bi2O3 (P21/c): band gap 2.9 eV.", "Measured on Bi2O3 (P21/c): band gap 2.8 eV (approximate).", "Measured on Bi2O3 (monoclinic alpha (JCPDS 71-2274), P21/c): band gap 2.79 eV (powder, UV-vis diffuse reflectance)."], "structure": {"cell": {"a": 7.803, "c": 6.087}, "sites": [["Bi", "2b", "1/3", "2/3", 0], ["Bi", "6c", 0.1435, 0.3413, 0.4979], ["O", "6c", 0.0807, 0.4922, 0.8005], ["O", "6c", 0.116, 0.867, 0.1173]], "relaxed_in": "r²SCAN", "starting_structure": "a calculated one from the Materials Project"}, "ground_state": {"method": "r²SCAN", "program": "dft", "energy_above_hull_meV_per_atom": 35, "magnetic_order": "none"}, "notes_on_the_results": {"notes": ["Without the coupling, neither edge is a threefold level that lies clear of the other bands, so no split-off energy is given.", "Spins at the valence edge: the band's two branches lie within 1 meV of each other. Near Γ they have no splitting that is linear in k, or one with a coefficient under 0.05 eV Å.", "Spins at the conduction edge: the band's two branches lie 4.0 meV apart. The edge lies 0.010 Å⁻¹ from Γ, where time reversal makes them meet, and under 1 meV lower than the band there. Near Γ they part by 2αk, with a linear coefficient α of 0.21 eV Å across [0 0 1] and next to nothing along it. The spins circle round the point at right angles to k, in Rashba's pattern. Their component along any one axis makes up at most 50% of their squared length, with each direction of k weighted by its splitting squared. By the same measure, Rashba's pattern makes up 100%.", "The remaining notes are on the crystal's structure and ground state.", "The crystal lies 35 meV per atom above another structure of this formula, a measured one (COD 1526458) in space group P2_1/c.", "Without spin–orbit coupling, a wide gap in r²SCAN of an oxide of Bi is typically within about 10% of the measured edge of absorption."]}, "run_times": {"this_property": ["r²SCAN+SOC single point with band energies (20 atoms, 36 k-points, with a search for the band edges over many further k-points): 53 s on 16 vCPUs (AMD EPYC)."]}}